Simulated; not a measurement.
{"property": "binding of a point defect to a dislocation", "host": "CdTe", "host_structure": "zinc-blende", "dislocation": "Frank partial of interstitial type", "burgers_vector": "1/3⟨111⟩, 3.79 Å long", "line": "⟨110⟩", "fault_plane": "{111}", "core": "Te core", "form": "a bonding that the learned potential proposed", "defect": "Hg in place of Cd", "series": ["Substitutes for Cd, and its vacancy, at the Frank partial of interstitial type (Te core) in CdTe, by defect", "Hg in place of Cd at the dislocations of CdTe, by dislocation"], "definition": "The defect's energy in the perfect crystal less that at its best place found at the core, each over the same cell without it, so that a positive value means attraction. The defect is defined by the atoms added and removed, and may take any shape. The main value has the Fermi level at the middle of each method's own gap, and on each side the charge that HSE06 makes stable there, among those found. The cores' own bands keep their filling.", "cell": "A periodic cell of 624 atoms, 18.5 Å long along the line, has two straight dislocations of opposite sign, joined by a ribbon of extrinsic stacking fault. Each lies 24 Å from the nearest other, and the cell was strained to cancel its mean stress, except along the line. The two cores are chemically unlike, and can carry opposite charges, which shifts each one's electrostatic potential. One dislocation takes the defect.", "method": "Plane-wave PAW DFT in our DFT code, at 0 K, with no vibrations or spin–orbit coupling. Every run has a cutoff of 330 eV (the middle of its fade, and below the program's default for many elements), with our DFT code's larger frozen core for Cd and Te, and Gaussian smearing of 0.01 eV. r²SCAN relaxed the structures, at its own lattice. The values in HSE06 and a dielectric-dependent r²SCAN hybrid (13.3% exact exchange, which is 1/ε∞ in r²SCAN) are single points on those. Each supercell's energy follows our DFT code's search for lower electronic states, magnetic ones included. The reference is a perfect supercell of 576 atoms with the same length along the line. Forces are under 0.02 eV/Å, at the k-point (¼, ¼, ¼). Charged cells have Kumagai and Oba's correction, with r²SCAN's static permittivity (a mean of 10.7), and the two cells are aligned by the potential at the atoms farthest from the cores. A charge counts only where our own test finds its carriers bound to the defect, and not spread through the cell or along a core. A carrier that only a hybrid's own relaxation would trap is missed.", "search": "At the core the learned potential PET-MAD made 64 relaxations, from unlike sites and from random leaps. At each charge of the main search another learned potential relaxed 44 starts. DFT relaxed 17 structures: the lowest of those and some sites picked for their strain or bonding, and at other charges its own lowest and some with a bond opened. The perfect crystal was searched likewise, with 4 in DFT.", "known_errors": "This kind of calculation missed its small check against measurements. In Si, r²SCAN binds neutral O 44% and neutral B 90% more strongly than measured, and neutral Au 53% more weakly, though measurements average over sites. A weaker check of sites, mostly against images of nitride alloys, passed with 9 of 10: in eight cases in GaN, AlN and diamond (four from one experiment) r²SCAN puts the solute on the observed side of the core, as its size alone would, and in GaN it picks the dislocation that gathers more Al, but not the one that gathers more Mg. Binding energies in other hosts, and the charge levels, are unchecked. In 15 repeats, a cell with 1.8 times the atoms changed r²SCAN's binding by 0.025 eV (3%) on average, and by up to 0.08 eV (20%) for a charged dopant in GaAs. In 5, a longer line changed it by 0.016 eV (1%) on average. In 29 random cases, two searches from different seeds, one twice as wide and neither with exchanges of atoms, gave main values within 0.05 eV in 25. For a vacancy and an interstitial in SiC they differed by 0.6 and 0.7 eV (19 and 66%). In 6 cases the energy at some charge differed by over 0.1 eV, so the other charges and the levels are less sure. On 67 bindings in 14 semiconductors, r²SCAN in VASP differed by 0.024 eV (2%) on average, and at most by 0.18 eV (43%), for Cu in InP. That leaves out five in which VASP ended in another spin state, and those in which it gave no value. In 58 tests of r²SCAN, PBEsol and RPBE on small cells, these settings gave forces within 0.5% of those at 600 eV with the default cores.", "charge": {"at_the_core": 0, "in_the_perfect_crystal": 0}, "binding_energy_eV": {"r²SCAN": 0.39, "HSE06": 0.34, "dielectric-dependent r²SCAN hybrid": 0.39}, "agreement": "All find attraction. They span 0.05 eV, or 13% of their mean size.", "by_charge": {"+2": {"r²SCAN at the core": "leaves holes in a band", "r²SCAN in the perfect crystal": "leaves holes in a band"}, "0": {"r²SCAN at the core": "2 Te at 2.64–2.66 Å, 0.0 μB", "r²SCAN in the perfect crystal": "4 Te at 2.85 Å, 0.0 μB", "binding_eV": {"r²SCAN": 0.39, "HSE06": 0.34}}, "−1": {"r²SCAN at the core": "2 Te at 2.64–2.66 Å, 1.0 μB, but not stable while the clean core is neutral, so the core itself may hold these carriers", "r²SCAN in the perfect crystal": "not calculated"}, "−2": {"r²SCAN at the core": "2 Te at 2.65–2.67 Å, 0.0 μB, but not stable while the clean core is neutral, so the core itself may hold these carriers", "r²SCAN in the perfect crystal": "leaves electrons in a band"}}, "charge_levels": {"about": "Transitions between the charges that count, in eV above the perfect crystal's valence edge, so with no shallow, hydrogen-like ones. HSE06 has only the charges that r²SCAN makes stable, or nearly so, in or near its gap, at the core or in the crystal. The core's are given only within the window in which the clean core stays neutral, as judged by the clean array's bands and by opening or forming a bond to trap two carriers, with like trials of one.", "r²SCAN": {"crystal's_gap": 1.17, "in_the_perfect_crystal": "none found", "window": [0.27, 1.13], "at_the_core": "none found", "binding_eV_with_the_Fermi_level_at_the_window's_ends": [0.39, 0.4]}, "HSE06": {"crystal's_gap": 1.52, "in_the_perfect_crystal": "none found", "window": [0.33, 1.44], "at_the_core": "none found", "binding_eV_with_the_Fermi_level_at_the_window's_ends": [0.34, 0.34]}}, "by_place": {"about": "r²SCAN's binding at each unlike place that it relaxed, with the charge 0 there and in the perfect crystal.", "columns": ["x from the core's middle (Å)", "y", "the clean site's volume (% over the crystal's)", "nearest atoms", "binding (eV)"], "rows": [[1.7, -1.7, 14.5, "2 Te at 2.64–2.66 Å", 0.39], [-1.5, -2.0, -8.1, "3 Te at 2.68–3.00 Å", 0.22], [-4.4, -2.3, -8.4, "4 Te at 2.75–2.92 Å", 0.02], [12.7, -11.6, 0.2, "4 Te at 2.85 Å", 0.0, "between the dislocations"], [1.7, -1.7, 14.5, "2 Te at 2.64–2.66 Å", -0.15]]}, "structures_in_r²SCAN": {"about": "Of the main states. Atoms are given in Å from the guest, with z along the line, and at the core y normal to {111}. The crystal's nearest neighbours are 2.84 Å apart. A Löwdin charge depends on its basis, and suits only a comparison of the two places.", "clean_core": {"period_ang": 9.27, "in_9.27_ang_of_line": {"rings_of_3_4_5_or_7_atoms": {"4": 1, "5": 2, "7": 1}, "atoms_without_their_four_usual_neighbours": {"Cd bonded to 3 Te": 1, "Te bonded to 1 Cd and 2 Te": 1, "Te bonded to 2 Cd and 1 Te": 1, "Te bonded to 3 Cd": 3, "Te bonded to 3 Cd and 1 Te": 1}}, "shortest_and_longest_bonds_ang": {"Cd–Te": [2.69, 3.06], "Te–Te": [2.75, 2.81]}, "least_and_greatest_bond_angle_deg": [78, 152]}, "at_the_core": {"ang_from_the_core's_middle": 2.4, "side": "away from the extra half-plane (stretched)", "clean_site's_Voronoi_volume_percent_over_the_crystal's": 14.5, "clean_site's_neighbours": {"Te": 3}, "electron's_potential_energy_at_the_clean_site_over_the_far_atoms'_eV": -0.16, "nearest_atoms": "2 Te at 2.64–2.66 Å", "ang_off_its_site": 0.64, "host_atoms_that_moved_over_0.3_bonds": 0, "Lowdin_charge_e": 0.84, "moment_added_to_the_cell_muB": 0.0, "atoms": ["Hg 0.00 0.00 0.00", "Te 0.25 0.01 -2.63", "Te 0.32 -0.14 2.64", "Te -3.34 -0.80 0.04", "Cd 0.34 -2.87 -2.34", "Cd 2.81 1.26 -2.31", "Cd 0.38 -3.03 2.43", "Cd -2.87 -0.20 2.68", "Cd 2.87 1.34 2.43", "Te 1.70 -3.74 0.02", "Te 4.21 0.42 0.06", "Te -2.58 2.66 2.65", "Cd 4.27 -2.47 0.06", "Cd -3.52 -3.61 0.11"]}, "in_the_perfect_crystal": {"nearest_atoms": "4 Te at 2.85 Å", "ang_off_its_site": 0.0, "host_atoms_that_moved_over_0.3_bonds": 0, "Lowdin_charge_e": 1.0, "moment_added_to_the_cell_muB": 0.0, "relaxation_volume_from_the_cell's_pressure_ang3": 0.5, "atoms": ["Hg 0.00 0.00 0.00", "Te 1.34 -0.95 2.33", "Te 1.34 -0.95 -2.33", "Te 0.00 2.85 0.00", "Te -2.69 -0.95 0.00", "Cd 1.33 -3.79 -2.32", "Cd 4.01 0.00 -2.32", "Cd 1.34 -3.79 2.32", "Cd 4.02 0.00 2.32", "Cd -2.68 -3.78 0.00", "Cd 2.67 3.79 0.00", "Cd -0.01 0.00 4.64", "Cd -0.01 0.00 -4.64", "Cd -1.34 3.79 2.32", "Cd -4.02 0.00 2.32", "Cd -1.34 3.79 -2.32", "Cd -4.02 0.00 -2.32"]}}, "run_times": ["r²SCAN relaxation of the host alone in the dipole's cell, with a search for lower electronic states, in our DFT code (624 atoms): 90 s on one H100.", "a search of a defect's sites and shapes, with the learned potential PET-MAD, 2 runs (576 to 624 atoms): 201 to 282 s each on 16 vCPUs (AMD EPYC, AMD EPYC 9755).", "r²SCAN relaxation of the defect in the dipole's cell, with a search for lower electronic states, in our DFT code, 17 runs (624 atoms): 89 to 565 s each on one H100.", "relaxations with a learned potential, and not DFT, 7 runs (576 to 624 atoms): 4 to 11 s each on one shared H100.", "r²SCAN relaxation of the host after the guest has left, in the dipole's cell, with a search for lower electronic states, in our DFT code, 2 runs (624 atoms): 107 to 122 s each on one H100.", "HSE06 single point of the defect in the dipole's cell, with a search for lower electronic states, in our DFT code, 3 runs (624 atoms): 197 to 220 s each on one H100.", "HSE06 single point of the host alone in the dipole's cell, with a search for lower electronic states, in our DFT code (624 atoms): 216 s on one H100.", "r²SCAN relaxation of carriers that the clean core traps, in the dipole's cell, with a search for lower electronic states, in our DFT code, 10 runs (624 atoms): 137 to 560 s each on one H100.", "HSE06 single point of carriers that the clean core traps, in the dipole's cell, with a search for lower electronic states, in our DFT code, 3 runs (624 atoms): 194 to 217 s each on one H100.", "dielectric-dependent r²SCAN hybrid single point of the defect in the dipole's cell, with a search for lower electronic states, in our DFT code (624 atoms): 319 s on one H100.", "dielectric-dependent r²SCAN hybrid single point of the host alone in the dipole's cell, with a search for lower electronic states, in our DFT code (624 atoms): 301 s on one H100.", "r²SCAN relaxation of the host alone in the perfect supercell, with a search for lower electronic states, in our DFT code (576 atoms): 61 s on one H100.", "r²SCAN relaxation of the defect in the perfect supercell, with a search for lower electronic states, in our DFT code, 4 runs (576 atoms): 65 to 92 s each on one H100.", "HSE06 single point of the defect in the perfect supercell, with a search for lower electronic states, in our DFT code (576 atoms): 183 s on one H100.", "HSE06 single point of the host alone in the perfect supercell, with a search for lower electronic states, in our DFT code (576 atoms): 135 s on one H200.", "dielectric-dependent r²SCAN hybrid single point of the defect in the perfect supercell, with a search for lower electronic states, in our DFT code (576 atoms): 255 s on one H100.", "dielectric-dependent r²SCAN hybrid single point of the host alone in the perfect supercell, with a search for lower electronic states, in our DFT code (576 atoms): 201 s on one H200."]}